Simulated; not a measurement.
{"formula": "Gd2Co17", "space_group": "R-3m", "property": "Mössbauer parameters", "of": {"nucleus": "155Gd"}, "method": {"name": "r²SCAN", "program": "dft", "known_error": "In our tests its isomer shifts missed 17 measured ones by 0.02 mm/s on average, of a range of 0.7."}, "notes": ["The parameters are for atoms at rest. Velocities are for the γ ray of 86.5 keV. The coupling is eQVzz, for the ground level's tabulated quadrupole moment Q of +1270 mb (Stone, IAEA, INDC(NDS)-0833, 2021).", "The isomer shift is against a source in SmPd₃, from the density at the nucleus by a straight line that is fitted to the measured shifts of 17 sites. Thirteen of those sites are in closely related silicides, and none is in an oxide. In our tests on three metals, Vzz was 0.4 to 1.6 times the measured one.", "Spin–orbit coupling is left out, which can move the gradients at and beside Gd. In our tests it moved some heavy elements' by next to nothing, and Bi's in Bi₂Se₃ by over half.", "The gradients are those of the magnetic state, whose order, uneven filling of the orbitals or slight distortion can give a site a gradient or an asymmetry that the structure's symmetry forbids.", "The remaining notes are on the crystal's structure and ground state.", "r²SCAN can give a metal moments that are too large, or that the real one lacks, and can choose the wrong order."], "structure": {"cell": {"a": 8.29, "c": 12.095}, "sites": [["Gd", "6c", 0, 0, 0.3441], ["Co", "6c", 0, 0, 0.0944], ["Co", "9d", 0.5, 0, 0.5], ["Co", "18f", 0.2895, 0, 0], ["Co", "18h", 0.165, 0.835, 0.1773]], "relaxed_in": "r²SCAN", "starting_structure": "a measured one from the Crystallography Open Database"}, "values": {"sites": {"Gd": {"isomer_shift_mm_per_s": 0.21, "quadrupole_coupling_mm_per_s": 3.32, "Vzz_1e21_V_per_m2": 7.53, "asymmetry": 0, "Vzz_axis": "along c (towards a neighbouring Co)"}}}, "ground_state": {"method": "r²SCAN", "program": "dft", "energy_above_hull_meV_per_atom": 0, "magnetic_order": "ferrimagnetic"}, "notes_on_the_results": {"notes": ["No hyperfine field is given, since in our tests at Eu and Gd its contact part was 3 to 8 times the whole measured field."]}, "run_times": {"this_property": ["r²SCAN single point with electric field gradients, 2 runs (19 atoms, spin-polarised): 95 s (400 k-points) and 2.4 min (864 k-points) on 16 vCPUs (AMD EPYC)."]}}